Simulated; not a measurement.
{"material": "amorphous SiO₂/largely crystalline HfO₂ with an oxide layer of 75% Li and 25% Ba", "family": "dipole layers between amorphous silica and largely crystalline hafnia", "design": {"dopant": "Li", "codopant": "Ba", "share": 25}, "added_cations_1e14_per_cm2": {"Ba": 1.81, "Li": 5.44}, "method": "Learned potentials made this structure. NEP89 quenched the two films, and PET-MAD relaxed them, and then, with every mass set to 25 u, melted the middle of the stack at 5000 K, held it at 3200 K for 4.5 ps, cooled it to 1400 K in 9 ps and then to 100 K, and relaxed it. r²SCAN at 500 eV (PAW, Γ point, dipole correction) then relaxed it for up to 12 steps, towards 0.12 eV/Å. Atoms tagged 0 stayed where the potentials put them, and those tagged 2 moved as one body. The undoped stacks' and crystalline oxides' values were calculated beforehand in the DFT code, with the same PAW files. A threshold shift is the vacuum step of a blank, which is the same stack with a layer of HfO₂, less this stack's.", "check_against_measurements": "This method missed its check: for six elements, differences between mean shifts were 0.32 V off, where 0.25 was allowed and predicting no change gives 0.44. That supports a large change's direction, and not its size. The other quantities are unchecked. No measured shift was compared for Ba. No measured shift was compared for Li.", "limits": "There is no silicon channel, gate metal or fixed charge, and the layer was put at the interface by hand. The potentials have no explicit long-range electrostatics. PET-MAD's energies favour large dipoles more than r²SCAN's do, so it probably exaggerates differences between layers. The slab's free faces can set its gap. The melt's height is fixed by an assumed volume for each oxide, which the added thickness mostly repeats.", "note": "This is one small glass. Its step scatters from glass to glass by 0.6 to 1.2 V, depending on the layer, so only the mean of many is a prediction. A state's shares are as the DFT code divides it among the atoms, and another division would give other shares.", "zero_of_the_shifts": "The blank only adds HfO₂ to HfO₂, which should shift nothing, yet its vacuum step lies 0.26 ± 0.05 V from that of the stack with no layer, for an unknown cause. So the zero of these shifts is unsure by about that much, and those from the blank were mostly more negative than the measured ones.", "threshold_shift_of_all_cells_V": {"mean": -1.077, "standard_error": 0.077, "cells": 126, "mean_from_the_stack_with_no_layer": -0.805}, "r2SCAN": {"vacuum_step_hafnia_less_silica_eV": 1.173, "slab_gap_eV": 2.417, "highest_filled_state_shares": {"O": 0.95, "Si": 0.0, "Hf": 0.05, "Li": 0.0, "Ba": 0.0}, "lowest_empty_state_shares": {"O": 0.55, "Si": 0.43, "Hf": 0.0, "Li": 0.01, "Ba": 0.0}, "threshold_shift_V": -2.964, "largest_force_left_eV_per_angstrom": 0.386, "dopants": {"Ba": {"effective_coordination_number": 6.24, "oxygen_bond_angstrom": 2.74, "share_of_its_oxygens_on_Si": 0.64, "share_of_its_oxygens_on_Hf": 0.57}, "Li": {"effective_coordination_number": 2.92, "oxygen_bond_angstrom": 1.901, "share_of_its_oxygens_on_Si": 0.46, "share_of_its_oxygens_on_Hf": 0.77}}, "Si_O_Si_bridges": 43, "oxygens_on_one_Si": 9, "O_O_bonds": 0}, "structure_from_the_learned_potentials": {"cell_angstrom": [10.5, 10.5, 28.0], "elements": "O O Si O Si O Si O O O O Si O Si O O Si O O O O O O Si O O O O Si O O O Si Si Si O O Si O O Si O Si O O Si Si O O Si O Si Si O Si Si O O O O O O O O O O O Si O O Si Si Hf O O Hf O Hf Hf O O O O O O Hf O Hf O O O O O Hf Hf O Hf Hf O O Hf Hf O O Hf Hf Hf O O Hf O Hf O O O O O O Hf Hf O O O Hf O Hf O O O O O O O O O O O O Hf O O O Hf Hf Li Ba Ba Li Li O O O Li Li O Li O", "tags": "1110001100010010101011111100111101111010010011000101000010111001101101012222221122122222112122221221112112112121112222121212112111211111211211211111111111111", "positions_angstrom": [[7.175, 2.853, 10.499], [3.467, 5.544, 10.093], [9.659, 7.829, 10.495], [10.055, 2.446, 9.097], [4.059, 4.326, 6.147], [10.076, 6.903, 7.938], [3.516, 6.441, 11.453], [8.344, 2.05, 12.617], [9.13, 8.247, 6.06], [6.52, 6.773, 7.902], [8.006, 0.011, 5.992], [4.616, 9.148, 10.918], [5.602, 4.932, 6.081], [1.937, 6.441, 5.839], [0.67, 7.669, 9.905], [5.473, 0.71, 6.729], [6.362, 5.528, 12.019], [7.048, 4.171, 8.134], [7.485, 6.446, 12.62], [9.766, 10.467, 7.845], [9.073, 0.595, 10.426], [5.748, 8.244, 10.132], [2.173, 2.047, 13.33], [3.276, 1.269, 9.681], [3.639, 2.891, 9.838], [9.69, 8.103, 12.018], [3.003, 5.303, 5.301], [2.064, 6.485, 7.464], [9.584, 1.537, 11.677], [6.413, 4.022, 12.702], [1.356, 4.279, 9.436], [4.892, 6.125, 12.237], [3.913, 1.186, 6.573], [1.284, 5.826, 13.724], [7.525, 4.237, 9.69], [5.147, 9.526, 12.377], [2.39, 6.066, 12.538], [9.46, 9.825, 6.355], [6.637, 5.374, 10.414], [7.665, 1.368, 8.187], [1.809, 9.397, 6.096], [8.319, 7.837, 9.659], [6.841, 5.403, 7.078], [6.835, 9.361, 8.105], [0.693, 7.258, 14.186], [10.447, 3.698, 9.984], [6.793, 7.977, 8.96], [0.389, 10.054, 5.571], [3.007, 0.001, 5.864], [5.783, 0.07, 13.493], [3.948, 2.685, 5.855], [3.015, 4.271, 9.19], [1.074, 7.456, 8.299], [0.328, 6.162, 5.534], [9.141, 1.09, 8.861], [9.542, 6.713, 6.412], [7.253, 10.192, 13.878], [3.537, 4.511, 7.628], [2.055, 1.014, 10.749], [5.764, 1.549, 12.635], [9.125, 4.682, 9.867], [3.166, 1.264, 8.019], [1.465, 8.93, 7.659], [10.403, 2.939, 11.421], [3.421, 8.02, 11.031], [2.218, 7.992, 5.334], [0.076, 0.656, 12.578], [6.879, 2.583, 12.105], [8.254, 5.712, 6.299], [4.297, 0.017, 10.05], [6.946, 0.243, 7.235], [1.792, 0.786, 12.431], [10.075, 8.978, 22.262], [3.071, 2.48, 20.693], [8.32, 4.884, 22.688], [8.323, 1.07, 21.173], [10.069, 2.483, 20.69], [4.822, 1.07, 21.176], [4.877, 5.416, 17.571], [8.263, 1.432, 18.99], [3.071, 7.728, 20.677], [1.323, 10.122, 22.694], [10.426, 9.246, 16.948], [8.326, 10.127, 22.694], [10.073, 5.201, 20.874], [6.573, 8.979, 22.266], [6.571, 10.455, 20.884], [1.324, 6.316, 21.156], [8.679, 8.009, 14.829], [8.599, 3.82, 18.096], [4.819, 10.126, 22.699], [1.397, 9.143, 18.954], [10.078, 7.729, 20.674], [3.073, 3.734, 22.275], [6.572, 3.737, 22.27], [8.32, 2.441, 22.646], [3.119, 2.734, 18.532], [10.071, 3.735, 22.272], [10.074, 10.455, 20.878], [10.195, 6.432, 17.014], [4.851, 0.113, 17.21], [8.156, 5.522, 17.098], [4.824, 2.439, 22.65], [4.872, 3.877, 18.935], [6.67, 8.177, 18.554], [1.323, 1.069, 21.172], [10.033, 2.502, 18.558], [1.43, 6.564, 18.96], [1.323, 7.68, 22.632], [10.117, 7.96, 18.543], [1.323, 4.878, 22.69], [1.576, 5.472, 17.159], [3.323, 4.179, 17.008], [4.815, 9.166, 18.749], [6.573, 5.202, 20.868], [8.326, 7.686, 22.628], [6.568, 2.481, 20.69], [3.074, 5.199, 20.876], [3.115, 8.064, 18.569], [8.323, 6.319, 21.154], [8.333, 6.54, 18.949], [4.824, 4.883, 22.69], [8.455, 9.046, 18.8], [3.072, 8.977, 22.264], [3.012, 1.467, 16.966], [9.044, 6.424, 13.837], [1.318, 2.436, 22.647], [4.808, 6.656, 19.102], [6.497, 6.797, 17.04], [8.656, 5.044, 15.187], [6.575, 7.732, 20.676], [10.495, 5.121, 13.038], [1.364, 1.355, 19.071], [6.013, 1.744, 16.827], [3.028, 9.443, 16.873], [2.268, 9.866, 12.953], [4.826, 7.685, 22.628], [6.587, 9.587, 17.029], [6.57, 2.72, 18.417], [3.073, 10.453, 20.881], [1.151, 3.822, 18.242], [4.764, 1.32, 18.99], [4.823, 6.318, 21.155], [1.369, 0.043, 17.457], [7.281, 9.049, 15.4], [4.106, 2.824, 14.813], [10.349, 2.873, 14.583], [10.323, 8.031, 15.651], [8.667, 9.248, 13.375], [3.216, 6.698, 17.029], [4.765, 0.186, 14.763], [6.45, 4.302, 16.982], [8.313, 10.478, 17.641], [1.041, 8.518, 12.819], [10.397, 1.488, 16.882], [3.232, 9.622, 14.528], [1.696, 4.956, 15.036]]}, "structure_after_r2SCAN": {"cell_angstrom": [10.5, 10.5, 28.0], "elements": "O O Si O Si O Si O O O O Si O Si O O Si O O O O O O Si O O O O Si O O O Si Si Si O O Si O O Si O Si O O Si Si O O Si O Si Si O Si Si O O O O O O O O O O O Si O O Si Si Hf O O Hf O Hf Hf O O O O O O Hf O Hf O O O O O Hf Hf O Hf Hf O O Hf Hf O O Hf Hf Hf O O Hf O Hf O O O O O O Hf Hf O O O Hf O Hf O O O O O O O O O O O O Hf O O O Hf Hf Li Ba Ba Li Li O O O Li Li O Li O", "tags": "1110001100010010101011111100111101111010010011000101000010111001101101012222221122122222112122221221112112112121112222121212112111211111211211211111111111111", "positions_angstrom": [[7.346, 2.947, 10.443], [3.678, 5.599, 9.983], [9.69, 8.016, 10.444], [10.055, 2.446, 9.097], [4.059, 4.326, 6.147], [10.076, 6.903, 7.938], [3.767, 6.439, 11.376], [8.503, 2.18, 12.608], [9.13, 8.247, 6.06], [6.52, 6.773, 7.902], [8.006, 0.011, 5.992], [4.656, 9.196, 10.908], [5.602, 4.932, 6.081], [1.937, 6.441, 5.839], [0.697, 7.722, 9.873], [5.473, 0.71, 6.729], [6.65, 5.703, 11.958], [7.048, 4.171, 8.134], [7.755, 6.672, 12.49], [9.766, 10.467, 7.845], [9.135, 0.624, 10.438], [5.691, 8.226, 10.068], [2.247, 2.288, 13.217], [3.323, 1.303, 9.674], [3.761, 2.906, 9.811], [9.827, 8.444, 11.906], [3.003, 5.303, 5.301], [2.064, 6.485, 7.464], [9.706, 1.584, 11.681], [6.656, 4.191, 12.636], [1.469, 4.272, 9.422], [5.18, 6.312, 12.122], [3.913, 1.186, 6.573], [1.552, 5.918, 13.5], [7.67, 4.312, 9.635], [5.324, 9.613, 12.276], [2.768, 5.807, 12.422], [9.46, 9.825, 6.355], [6.852, 5.501, 10.346], [7.665, 1.368, 8.187], [1.809, 9.397, 6.096], [8.334, 7.91, 9.636], [6.841, 5.403, 7.078], [6.835, 9.361, 8.105], [1.176, 7.463, 13.788], [10.542, 3.706, 9.952], [6.793, 7.977, 8.96], [0.389, 10.054, 5.571], [3.007, 0.001, 5.864], [6.074, 0.199, 13.276], [3.948, 2.685, 5.855], [3.115, 4.285, 9.205], [1.074, 7.456, 8.299], [0.328, 6.162, 5.534], [9.141, 1.09, 8.861], [9.542, 6.713, 6.412], [7.548, 10.246, 13.509], [3.537, 4.511, 7.628], [2.088, 1.11, 10.704], [5.943, 1.667, 12.412], [9.266, 4.729, 9.743], [3.166, 1.264, 8.019], [1.465, 8.93, 7.659], [10.52, 2.979, 11.386], [3.458, 8.045, 11.11], [2.218, 7.992, 5.334], [0.208, 0.711, 12.571], [7.08, 2.728, 12.045], [8.254, 5.712, 6.299], [4.306, 0.021, 10.001], [6.946, 0.243, 7.235], [1.912, 0.96, 12.425], [10.781, 9.513, 21.947], [3.777, 3.016, 20.378], [9.026, 5.42, 22.374], [9.029, 1.605, 20.858], [10.775, 3.018, 20.375], [5.528, 1.605, 20.862], [5.577, 5.862, 17.285], [8.941, 2.06, 18.629], [3.777, 8.263, 20.362], [2.029, 10.657, 22.379], [11.186, 9.669, 16.563], [9.032, 10.662, 22.38], [10.779, 5.736, 20.559], [7.279, 9.514, 21.951], [7.277, 10.99, 20.569], [2.03, 6.851, 20.842], [9.221, 8.345, 14.735], [9.859, 4.386, 17.302], [5.525, 10.661, 22.384], [2.076, 9.64, 18.674], [10.784, 8.264, 20.359], [3.779, 4.269, 21.96], [7.278, 4.272, 21.955], [9.026, 2.976, 22.331], [3.78, 3.224, 18.222], [10.777, 4.27, 21.957], [10.78, 10.99, 20.563], [10.906, 6.95, 16.693], [5.509, 0.564, 16.868], [8.916, 6.069, 16.792], [5.53, 2.974, 22.335], [5.458, 4.364, 18.645], [7.347, 8.669, 18.236], [2.029, 1.604, 20.857], [10.792, 2.992, 18.251], [2.109, 7.064, 18.646], [2.029, 8.215, 22.317], [10.819, 8.479, 18.214], [2.029, 5.414, 22.375], [2.221, 5.89, 16.906], [4.035, 4.63, 16.606], [5.475, 9.646, 18.407], [7.279, 5.737, 20.554], [9.031, 8.221, 22.313], [7.274, 3.016, 20.375], [3.78, 5.734, 20.561], [3.78, 8.511, 18.252], [9.029, 6.854, 20.84], [9.014, 7.058, 18.633], [5.53, 5.418, 22.376], [9.149, 9.563, 18.443], [3.778, 9.512, 21.95], [3.688, 1.901, 16.67], [9.44, 6.882, 13.543], [2.024, 2.971, 22.332], [5.493, 7.15, 18.764], [7.136, 7.306, 16.678], [9.017, 5.516, 14.857], [7.281, 8.267, 20.361], [10.732, 5.382, 12.738], [2.089, 1.841, 18.76], [6.662, 2.226, 16.462], [3.664, 9.845, 16.55], [2.579, 10.106, 12.904], [5.532, 8.22, 22.313], [7.267, 10.079, 16.708], [7.13, 3.086, 18.157], [3.778, 10.988, 20.566], [1.987, 4.306, 18.086], [5.5, 1.807, 18.666], [5.529, 6.853, 20.84], [2.058, 0.498, 17.16], [7.586, 9.022, 15.225], [4.255, 3.164, 14.47], [10.35, 3.283, 14.622], [10.988, 8.36, 15.334], [9.224, 9.776, 13.505], [3.855, 7.115, 16.717], [5.172, 0.44, 14.587], [7.32, 4.787, 17.044], [8.962, 10.995, 17.287], [1.773, 8.579, 12.383], [11.092, 1.884, 16.613], [3.605, 9.826, 14.555], [1.916, 5.13, 14.864]]}, "run_times": ["melt and quench of 2 cells with the learned potential PET-MAD, 64 runs (157 atoms): 1,957 to 4,808 s each on 4 vCPUs (AMD EPYC, Intel Xeon).", "r²SCAN relaxation, 126 runs (157 atoms): 85 to 944 s each on 16 vCPUs (AMD EPYC, Intel Xeon).", "HSE06 single point, 4 runs (157 atoms): 383 to 562 s each on 16 vCPUs (AMD EPYC)."]}